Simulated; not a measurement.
{"property": "core-level binding energies and their shifts (XPS)", "molecule": "Ru(EtCp)2", "molecule_name": "bis(ethylcyclopentadienyl)ruthenium", "structure_from": "One conformer of a single free molecule, which r²SCAN+rVV10 in our DFT code relaxed from the learned potential OrbMol's. Some such vapours are largely dimers, and some of these compounds may never have been made.", "series": ["Core levels of compounds of Ru, as free molecules, changing the ligands", "Core levels of the compounds M(EtCp)2, as free molecules, changing the central atom M"], "definition": "A binding energy is the energy that takes one electron out of that atom's core shell, with the other electrons relaxed and the nuclei held, as in the main line of an X-ray photoelectron spectrum (XPS). It counts from the vacuum level. A shift is this line less the other, so that a positive one is a higher binding energy. Its initial-state part is the change in the depth of the shell's Kohn–Sham level without a hole, and its final-state part is the rest, which is negative where the hole is better screened. Satellites, multiplets and vibrations are left out.", "method": "Plane-wave PAW DFT in VASP 6.6.1, in r²SCAN, HSE06, RPBE and PBEsol, all on that one structure, with a cutoff of 450 eV, real-space projectors, Gaussian smearing of 0.05 eV and a cube 18 Å wide, with the Coulomb kernel cut off. The PAW files are Ru, C and H. Each energy is the difference of two self-consistent total energies, with and without the hole (ΔSCF). The hole is spherical and has no spin, and the rest of the core is frozen. The runs have no spin. The electron leaves the molecule. With a hole the bands' fillings are held, with few or no empty bands, so VASP's warnings of too few bands and of their order are expected. The energy is minimised until a step gains under 3 meV, or for at most 40 steps (twice, if those still gain over 30), in PBEsol from the ground state's orbitals, and then in each other functional from the last one's. That aims at the state which grows out of the ground state, though where the hole pulls an empty level down, electrons can drift into it. Charges are Bader's, from critic2, and count the hole's own. They're only a rough guide to a shift, since a hole makes its atom's basin swell, and the border between two atoms of one element moves easily.", "scale": "The calculation gives only differences, so each functional is made to match one measured line of each element, which no shift depends on: Ru 3d5/2 at 280 eV from the Fermi level in ruthenium (as given by the X-Ray Data Booklet), with HSE06 made to match r²SCAN on RuCp2 gas instead; C 1s at 290.84 eV in CH4 gas (as given by Wang and Chong, 2025). ", "known_errors": "Our lab check was on free molecules. r²SCAN missed 90 measured shifts between two gases or two atoms of one by 0.14 eV on average, or 7% of their mean size (HSE06 by 0.16 eV, RPBE by 0.21 eV and PBEsol by 0.17 eV), and by 0.8 at most, and had the right sign in 86 of the 86 of 0.2 eV or more. That met our own marks. It didn't cover all of this molecule's elements. A transition metal's own line in a compound is less sure: r²SCAN missed 6 measured shifts of Ti, Cr, Fe and Co between gases by 0.45 eV on average, or 18% (HSE06 by 0.30 eV). The scale of Ru is set in a metallic crystal, and carries over to other materials less well. On such scales r²SCAN's binding energies of gases were off from measurements by -0.1 to +0.1 eV for Sn, -1.2 to -0.3 eV for Ti, -1.1 to -0.3 eV for Cr, +0.3 to +0.4 eV for Fe and +0.2 to +0.9 eV for Co (at most 0.3%), and no other element was tested. A distance between such a line and another element's has that error too, and shifts between like compounds should be surer. On the molecules by which we chose the PAW files, r²SCAN's shifts differed on average from those of all-electron PySCF, whose whole core relaxes, by 0.34 eV for Ru (5%; 3 molecules; 0.07 eV in the final-state part alone) and 0.05 eV for C (1%; 10 molecules; 0.03 eV in the final-state part alone). A line also depends on its structure: bonds 0.02 Å shorter moved one molecule's Hf 4f by 0.22 eV.", "lines": [{"line": "Ru 3d5/2", "atom": "Ru1", "which_is": "Ru bonded to 10 C", "atoms_like_it_with_itself": 1, "bond_lengths_ang": {"C": "2.18 to 2.19"}, "binding_energy_eV": {"r²SCAN": 285.48, "HSE06": 285.49, "RPBE": 285.37, "PBEsol": 285.43}, "shifts": [{"from": "free RuCp2's Ru bonded to 10 C", "eV": {"r²SCAN": -0.28, "HSE06": -0.28, "RPBE": -0.29, "PBEsol": -0.29}, "initial-state_part_in_r²SCAN_eV": -0.11, "final-state_part_in_r²SCAN_eV": -0.17}], "in_r²SCAN": {"bader_charge_without_and_with_the_hole_e": [0.59, 0.37]}}, {"line": "C 1s", "atom": "C2", "which_is": "C bonded to H, 2 C and Ru", "atoms_like_it_with_itself": 4, "bond_lengths_ang": {"H": [1.08], "C": [1.43, 1.43], "Ru": [2.18]}, "binding_energy_eV": {"r²SCAN": 289.76, "HSE06": 289.85, "RPBE": 289.69, "PBEsol": 289.9}, "shifts": [{"from": "free CH4's C bonded to 4 H", "eV": {"r²SCAN": -1.08, "HSE06": -0.99, "RPBE": -1.15, "PBEsol": -0.94}, "initial-state_part_in_r²SCAN_eV": 0.74, "final-state_part_in_r²SCAN_eV": -1.82}], "in_r²SCAN": {"bader_charge_without_and_with_the_hole_e": [-0.08, -1.23]}}, {"line": "C 1s", "atom": "C3", "which_is": "C bonded to 3 C and Ru", "atoms_like_it_with_itself": 2, "bond_lengths_ang": {"C": [1.43, 1.43, 1.5], "Ru": [2.19]}, "binding_energy_eV": {"r²SCAN": 289.95, "HSE06": 290.06, "RPBE": 289.88, "PBEsol": 290.12}, "shifts": [{"from": "free CH4's C bonded to 4 H", "eV": {"r²SCAN": -0.89, "HSE06": -0.78, "RPBE": -0.96, "PBEsol": -0.72}, "initial-state_part_in_r²SCAN_eV": 0.99, "final-state_part_in_r²SCAN_eV": -1.88}], "in_r²SCAN": {"bader_charge_without_and_with_the_hole_e": [-0.14, -1.19]}}, {"line": "C 1s", "atom": "C4", "which_is": "C bonded to 2 H and 2 C", "atoms_like_it_with_itself": 2, "bond_lengths_ang": {"H": [1.09, 1.1], "C": [1.5, 1.52]}, "binding_energy_eV": {"r²SCAN": 290.43, "HSE06": 290.46, "RPBE": 290.36, "PBEsol": 290.47}, "shifts": [{"from": "free CH4's C bonded to 4 H", "eV": {"r²SCAN": -0.41, "HSE06": -0.38, "RPBE": -0.48, "PBEsol": -0.37}, "initial-state_part_in_r²SCAN_eV": 0.66, "final-state_part_in_r²SCAN_eV": -1.07}], "in_r²SCAN": {"bader_charge_without_and_with_the_hole_e": [0.12, -1.06]}}, {"line": "C 1s", "atom": "C5", "which_is": "C bonded to 3 H and C", "atoms_like_it_with_itself": 2, "bond_lengths_ang": {"H": [1.09, 1.09, 1.09], "C": [1.52]}, "binding_energy_eV": {"r²SCAN": 290.26, "HSE06": 290.28, "RPBE": 290.2, "PBEsol": 290.27}, "shifts": [{"from": "free CH4's C bonded to 4 H", "eV": {"r²SCAN": -0.58, "HSE06": -0.57, "RPBE": -0.64, "PBEsol": -0.57}, "initial-state_part_in_r²SCAN_eV": 0.23, "final-state_part_in_r²SCAN_eV": -0.81}], "in_r²SCAN": {"bader_charge_without_and_with_the_hole_e": [-0.01, -1.1]}}, {"line": "C 1s", "atom": "C6", "which_is": "C bonded to H, 2 C and Ru", "atoms_like_it_with_itself": 4, "bond_lengths_ang": {"H": [1.08], "C": [1.43, 1.43], "Ru": [2.18]}, "binding_energy_eV": {"r²SCAN": 289.87, "HSE06": 289.95, "RPBE": 289.79, "PBEsol": 289.99}, "shifts": [{"from": "free CH4's C bonded to 4 H", "eV": {"r²SCAN": -0.98, "HSE06": -0.89, "RPBE": -1.05, "PBEsol": -0.85}, "initial-state_part_in_r²SCAN_eV": 0.8, "final-state_part_in_r²SCAN_eV": -1.78}], "in_r²SCAN": {"bader_charge_without_and_with_the_hole_e": [-0.15, -1.19]}}], "agreement_of_the_functionals": {"shifts_whose_sign_they_agree_on": 6, "shifts_whose_sign_they_disagree_on": 0, "their_mean_span": "0.14 eV, or 20% of the shifts' mean size"}, "structure": {"about": "In Å. The atoms with lines are numbered.", "atoms": ["Ru1 0.00 0.00 0.00", "C2 2.06 0.50 -0.48", "C3 1.80 0.88 0.88", "C4 2.55 0.40 2.08", "C5 1.73 0.41 3.37", "C6 0.39 2.08 -0.52", "C -1.31 -1.36 -1.09", "C -0.42 -2.13 -0.27", "C 0.52 -3.18 -0.75", "C 1.74 -3.39 0.14", "C -0.68 -1.76 1.09", "C -1.71 -0.77 1.11", "C -2.10 -0.52 -0.25", "H -1.36 -1.41 -2.16", "H -0.03 -4.13 -0.84", "H 0.85 -2.92 -1.76", "H 2.41 -4.14 -0.28", "H 1.45 -3.73 1.14", "H 2.29 -2.46 0.26", "H -0.18 -2.16 1.96", "H -2.12 -0.30 1.98", "H -2.86 0.17 -0.57", "C 0.76 1.86 0.84", "C 1.19 1.23 -1.34", "H 0.33 2.35 1.70", "H 2.91 -0.61 1.88", "H 3.44 1.02 2.21", "H 0.82 -0.19 3.25", "H 1.43 1.42 3.64", "H 2.30 0.00 4.20", "H 2.81 -0.22 -0.79", "H 1.16 1.17 -2.42", "H -0.37 2.76 -0.87"]}, "run_times": ["the ground state of a molecule in VASP, in PBEsol and then RPBE and then r²SCAN and then HSE06 (33 atoms): 323 s on 16 vCPUs (AMD EPYC).", "a core hole of a molecule in VASP, in PBEsol and then RPBE and then r²SCAN and then HSE06, 6 runs (33 atoms): 287 to 375 s each on 16 vCPUs (AMD EPYC)."]}